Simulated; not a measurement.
{"material": "amorphous SiO₂/largely crystalline HfO₂ with an oxide layer of 75% Dy and 25% Ge", "family": "dipole layers between amorphous silica and largely crystalline hafnia", "design": {"dopant": "Ge", "codopant": "Dy", "share": 75}, "added_cations_1e14_per_cm2": {"Dy": 5.44, "Ge": 1.81}, "method": "Learned potentials made this structure. NEP89 quenched the two films, and PET-MAD relaxed them, and then, with every mass set to 25 u, melted the middle of the stack at 5000 K, held it at 3200 K for 4.5 ps, cooled it to 1400 K in 9 ps and then to 100 K, and relaxed it. r²SCAN in our DFT code at 500 eV (PAW, Γ point, dipole correction) then relaxed it for up to 12 steps, towards 0.12 eV/Å. Atoms tagged 0 stayed where the potentials put them, and those tagged 2 moved as one body. The undoped stacks' and crystalline oxides' values were calculated beforehand in our DFT code, with the same PAW files. A threshold shift is the vacuum step of a blank, which is the same stack with a layer of HfO₂, less this stack's. The learned potential is poor for open 4f shells, so it melted Y in place of Dy, and only the DFT relaxation tells the two apart. There Dy is trivalent, with its 4f electrons held in the core, so their levels are left out of the gap.", "check_against_measurements": "This method missed its check: for six elements, differences between mean shifts were 0.32 V off, where 0.25 was allowed and predicting no change gives 0.44. That supports a large change's direction, and not its size. The other quantities are unchecked. Measured with Dy alone, in other stacks: about −0.25 V from a 1 nm cap, of which an unknown share reached the interface (Van Elshocht et al., Journal of Vacuum Science and Technology B 27, 209, 2009). No measured shift was compared for Ge.", "limits": "There is no silicon channel, gate metal or fixed charge, and the layer was put at the interface by hand. The potentials have no explicit long-range electrostatics. PET-MAD's energies favour large dipoles more than r²SCAN's do, so it probably exaggerates differences between layers. The slab's free faces can set its gap. The melt's height is fixed by an assumed volume for each oxide, which the added thickness mostly repeats.", "note": "This is one small glass. Its step scatters from glass to glass by 0.6 to 1.2 V, depending on the layer, so only the mean of many is a prediction. A state's shares are as our DFT code divides it among the atoms, and another division would give other shares.", "caution": "Some of these results are doubtful; see the notes after them.", "zero_of_the_shifts": "The blank only adds HfO₂ to HfO₂, which should shift nothing, yet its vacuum step lies 0.26 ± 0.05 V from that of the stack with no layer, for an unknown cause. So the zero of these shifts is unsure by about that much, and those from the blank were mostly more negative than the measured ones.", "threshold_shift_of_all_cells_V": {"mean": -0.312, "standard_error": 0.073, "cells": 125, "mean_from_the_stack_with_no_layer": -0.043}, "r2SCAN": {"vacuum_step_hafnia_less_silica_eV": -1.5, "slab_gap_eV": 4.344, "highest_filled_state_shares": {"O": 0.95, "Si": 0.0, "Hf": 0.05, "Dy": 0.0, "Ge": 0.0}, "lowest_empty_state_shares": {"O": 0.39, "Si": 0.0, "Hf": 0.61, "Dy": 0.0, "Ge": 0.0}, "threshold_shift_V": -0.001, "largest_force_left_eV_per_angstrom": 0.118, "dopants": {"Dy": {"effective_coordination_number": 5.25, "oxygen_bond_angstrom": 2.269, "share_of_its_oxygens_on_Si": 0.52, "share_of_its_oxygens_on_Hf": 0.44}, "Ge": {"effective_coordination_number": 3.94, "oxygen_bond_angstrom": 1.765, "share_of_its_oxygens_on_Si": 0.25, "share_of_its_oxygens_on_Hf": 0.5}}, "Si_O_Si_bridges": 41, "oxygens_on_one_Si": 14, "O_O_bonds": 0}, "structure_from_the_learned_potentials": {"cell_angstrom": [10.5, 10.5, 29.0], "elements": "O Si O O O O Si O O O Si O O O Si O O Si O Si O Si O O O Si O Si Si O Si Si O O O O Si O O O O O Si O O O O O Si Si Si Si O O O O O O O O Si O O Si Si Si O O Si O Si O O Hf O Hf Hf Hf Hf O Hf O Hf Hf O O Hf O Hf O Hf O Hf O O Hf O O O Hf O Hf O O O O O O O O O O Hf O O O O O O O O O O O Hf Hf Hf O Hf O O Hf O O O O Hf O Hf O Hf O O O Dy O O O Dy Ge O O O Dy Dy O O Ge Dy O O O O Dy O", "tags": "010100001001101001000101011101000010001111011110110101011011111010010011112211221221121212112222111112212221122121222111122212211112121112222121111111111111111111111", "positions_angstrom": [[2.121, 7.28, 5.142], [5.67, 0.268, 13.152], [10.264, 1.556, 7.877], [4.286, 5.869, 16.177], [2.691, 8.242, 7.632], [8.355, 8.876, 6.697], [4.831, 10.38, 6.026], [0.05, 10.174, 5.916], [2.16, 1.106, 12.309], [6.27, 8.581, 8.264], [0.687, 0.964, 6.653], [2.974, 8.723, 11.605], [1.34, 2.453, 9.906], [10.127, 7.461, 5.513], [1.494, 8.261, 11.201], [0.096, 8.623, 7.929], [5.405, 4.219, 6.292], [5.93, 7.147, 9.196], [1.073, 3.748, 7.482], [0.381, 2.865, 8.636], [3.674, 9.359, 5.447], [8.798, 3.894, 10.535], [3.021, 3.514, 5.619], [6.661, 9.883, 14.09], [0.8, 4.905, 5.158], [2.816, 1.196, 13.858], [6.992, 6.043, 12.321], [9.393, 3.201, 16.82], [0.868, 6.426, 5.726], [3.675, 5.15, 12.901], [1.425, 3.586, 5.907], [3.498, 0.993, 8.248], [4.831, 1.484, 5.552], [4.603, 10.494, 7.618], [3.478, 3.074, 11.372], [6.742, 6.724, 6.535], [9.913, 8.779, 6.467], [4.023, 2.496, 7.85], [3.324, 0.837, 9.852], [1.26, 3.749, 12.648], [9.418, 9.57, 13.612], [9.264, 5.446, 10.859], [6.857, 8.356, 6.779], [6.421, 1.698, 13.061], [0.812, 7.579, 12.574], [9.541, 3.608, 9.134], [7.387, 6.824, 9.786], [1.055, 6.288, 7.344], [2.848, 3.814, 12.71], [8.079, 6.456, 11.195], [1.317, 7.613, 8.234], [10.016, 8.675, 12.451], [0.813, 2.128, 5.504], [0.307, 9.407, 11.184], [2.126, 0.716, 7.396], [4.85, 7.746, 13.178], [9.869, 2.266, 14.09], [6.137, 9.443, 5.783], [7.22, 3.774, 10.724], [1.492, 7.398, 9.832], [4.574, 8.47, 11.737], [9.505, 2.929, 11.634], [4.962, 7.592, 10.415], [5.452, 5.758, 6.905], [2.506, 1.826, 10.856], [3.242, 7.932, 6.114], [4.287, 6.706, 6.298], [5.424, 9.869, 11.774], [4.372, 2.923, 6.307], [5.309, 5.519, 8.512], [10.192, 3.394, 13.01], [8.684, 7.831, 11.921], [1.907, 7.956, 15.606], [8.729, 7.91, 16.768], [2.589, 3.436, 21.837], [4.339, 4.85, 22.323], [4.204, 5.903, 18.53], [9.683, 2.606, 19.942], [4.339, 10.097, 22.336], [6.093, 5.962, 22.042], [5.946, 8.407, 19.663], [9.588, 3.432, 21.841], [0.839, 4.847, 22.323], [2.481, 8.489, 19.775], [9.394, 3.811, 18.351], [2.588, 0.71, 22.04], [9.711, 9.049, 19.7], [4.338, 8.723, 23.808], [4.322, 0.595, 18.609], [7.835, 3.475, 23.795], [7.579, 0.598, 18.183], [5.926, 1.786, 18.074], [9.59, 2.181, 23.425], [2.588, 8.684, 21.853], [4.335, 3.478, 23.794], [0.84, 10.096, 22.336], [9.623, 4.856, 13.472], [9.526, 7.166, 15.009], [0.664, 4.53, 20.19], [9.743, 5.778, 19.362], [7.746, 9.698, 20.1], [7.841, 4.848, 22.326], [0.838, 6.282, 23.854], [0.961, 9.874, 20.264], [4.339, 1.039, 23.853], [6.086, 3.438, 21.839], [6.086, 8.685, 21.853], [9.578, 0.574, 18.811], [4.173, 7.332, 20.044], [0.84, 1.038, 23.854], [0.842, 3.476, 23.793], [8.246, 9.814, 16.591], [2.589, 7.429, 23.432], [4.352, 4.63, 20.167], [7.844, 6.282, 23.856], [9.589, 0.705, 22.045], [6.091, 0.71, 22.042], [2.499, 7.114, 18.208], [1.035, 1.98, 19.598], [8.065, 4.856, 20.226], [0.465, 7.37, 19.892], [9.59, 5.96, 22.038], [9.587, 8.681, 21.851], [4.339, 6.283, 23.852], [6.039, 3.236, 19.616], [7.838, 10.095, 22.338], [6.089, 2.186, 23.423], [1.365, 5.184, 15.193], [2.606, 3.224, 19.633], [8.328, 1.978, 16.648], [10.382, 6.326, 17.346], [2.59, 2.186, 23.422], [4.32, 2.094, 20.005], [2.588, 5.962, 22.038], [7.725, 2.048, 19.806], [0.399, 2.638, 16.693], [6.202, 5.354, 16.239], [7.839, 1.036, 23.858], [9.59, 7.428, 23.432], [0.839, 8.723, 23.808], [6.091, 7.431, 23.434], [8.542, 7.518, 18.782], [7.834, 8.722, 23.809], [5.922, 9.786, 18.195], [6.006, 3.94, 12.507], [5.909, 6.969, 18.29], [4.338, 9.818, 20.233], [7.088, 7.126, 15.831], [7.148, 7.777, 13.746], [1.214, 7.511, 17.091], [8.954, 4.528, 15.984], [0.131, 8.896, 17.578], [6.244, 4.413, 14.598], [2.374, 3.343, 16.157], [3.174, 6.711, 14.443], [4.186, 0.343, 13.831], [5.814, 4.41, 17.99], [10.13, 5.515, 15.012], [1.079, 0.6, 17.617], [2.012, 1.048, 15.22], [2.736, 4.441, 18.069], [2.757, 9.788, 18.219], [3.299, 2.831, 13.98], [8.401, 0.773, 14.586], [2.936, 1.895, 17.808]]}, "structure_after_r2SCAN": {"cell_angstrom": [10.5, 10.5, 29.0], "elements": "O Si O O O O Si O O O Si O O O Si O O Si O Si O Si O O O Si O Si Si O Si Si O O O O Si O O O O O Si O O O O O Si Si Si Si O O O O O O O O Si O O Si Si Si O O Si O Si O O Hf O Hf Hf Hf Hf O Hf O Hf Hf O O Hf O Hf O Hf O Hf O O Hf O O O Hf O Hf O O O O O O O O O O Hf O O O O O O O O O O O Hf Hf Hf O Hf O O Hf O O O O Hf O Hf O Hf O O O Dy O O O Dy Ge O O O Dy Dy O O Ge Dy O O O O Dy O", "tags": "010100001001101001000101011101000010001111011110110101011011111010010011112211221221121212112222111112212221122121222111122212211112121112222121111111111111111111111", "positions_angstrom": [[2.121, 7.28, 5.142], [5.649, 0.386, 13.01], [10.264, 1.556, 7.877], [4.347, 5.976, 15.961], [2.691, 8.242, 7.632], [8.355, 8.876, 6.697], [4.831, 10.38, 6.026], [0.05, 10.174, 5.916], [2.114, 1.136, 12.263], [6.27, 8.581, 8.264], [0.687, 0.964, 6.653], [2.982, 8.755, 11.575], [1.326, 2.464, 9.897], [10.127, 7.461, 5.513], [1.504, 8.306, 11.154], [0.096, 8.623, 7.929], [5.405, 4.219, 6.292], [5.927, 7.146, 9.164], [1.073, 3.748, 7.482], [0.381, 2.865, 8.636], [3.674, 9.359, 5.447], [8.783, 3.949, 10.441], [3.021, 3.514, 5.619], [6.651, 10.032, 13.958], [0.8, 4.905, 5.158], [2.789, 1.253, 13.786], [7.026, 6.119, 12.251], [9.467, 3.353, 16.606], [0.868, 6.426, 5.726], [3.696, 5.192, 12.759], [1.425, 3.586, 5.907], [3.498, 0.993, 8.248], [4.831, 1.484, 5.552], [4.603, 10.494, 7.618], [3.496, 3.068, 11.293], [6.742, 6.724, 6.535], [9.913, 8.779, 6.467], [4.023, 2.496, 7.85], [3.303, 0.818, 9.842], [1.26, 3.826, 12.456], [9.374, 9.681, 13.451], [9.291, 5.487, 10.762], [6.857, 8.356, 6.779], [6.38, 1.814, 12.863], [0.794, 7.647, 12.509], [9.534, 3.632, 9.059], [7.397, 6.83, 9.71], [1.055, 6.288, 7.344], [2.841, 3.871, 12.58], [8.108, 6.493, 11.113], [1.317, 7.613, 8.234], [10.017, 8.752, 12.338], [0.813, 2.128, 5.504], [0.343, 9.471, 11.086], [2.126, 0.716, 7.396], [4.916, 7.832, 13.081], [9.927, 2.389, 13.996], [6.137, 9.443, 5.783], [7.204, 3.878, 10.589], [1.507, 7.392, 9.824], [4.588, 8.536, 11.649], [9.451, 2.976, 11.556], [4.951, 7.606, 10.365], [5.452, 5.758, 6.905], [2.495, 1.83, 10.82], [3.242, 7.932, 6.114], [4.287, 6.706, 6.298], [5.405, 9.952, 11.654], [4.372, 2.923, 6.307], [5.309, 5.519, 8.512], [10.202, 3.492, 12.88], [8.708, 7.901, 11.781], [1.942, 8.102, 15.363], [8.782, 8.047, 16.555], [2.684, 3.58, 21.592], [4.434, 4.995, 22.077], [4.286, 6.065, 18.307], [9.793, 2.717, 19.713], [4.434, 10.242, 22.091], [6.189, 6.107, 21.797], [6.042, 8.557, 19.41], [9.683, 3.577, 21.596], [0.934, 4.992, 22.077], [2.581, 8.654, 19.526], [9.457, 3.941, 18.147], [2.684, 0.855, 21.795], [9.813, 9.197, 19.454], [4.433, 8.868, 23.563], [4.42, 0.759, 18.372], [7.93, 3.619, 23.55], [7.668, 0.749, 17.976], [6.032, 1.95, 17.849], [9.685, 2.326, 23.179], [2.683, 8.828, 21.607], [4.431, 3.623, 23.548], [0.935, 10.24, 22.091], [9.667, 4.968, 13.313], [9.58, 7.317, 14.794], [0.745, 4.671, 19.953], [9.821, 5.914, 19.132], [7.842, 9.851, 19.851], [7.936, 4.992, 22.081], [0.934, 6.426, 23.608], [1.056, 10.018, 20.021], [4.435, 1.184, 23.608], [6.181, 3.582, 21.593], [6.182, 8.83, 21.608], [9.677, 0.734, 18.579], [4.267, 7.49, 19.803], [0.935, 1.182, 23.609], [0.937, 3.621, 23.548], [8.325, 9.955, 16.37], [2.685, 7.573, 23.187], [4.451, 4.78, 19.936], [7.94, 6.426, 23.611], [9.684, 0.849, 21.8], [6.186, 0.855, 21.797], [2.591, 7.292, 17.957], [1.151, 2.113, 19.378], [8.121, 5.022, 19.987], [0.551, 7.512, 19.638], [9.686, 6.105, 21.793], [9.682, 8.826, 21.606], [4.434, 6.428, 23.607], [6.144, 3.391, 19.392], [7.933, 10.24, 22.093], [6.185, 2.33, 23.178], [1.42, 5.328, 14.981], [2.708, 3.365, 19.411], [8.415, 2.12, 16.447], [10.453, 6.474, 17.108], [2.685, 2.331, 23.177], [4.426, 2.237, 19.785], [2.683, 6.107, 21.792], [7.819, 2.187, 19.597], [0.492, 2.84, 16.508], [6.27, 5.45, 16.022], [7.935, 1.181, 23.613], [9.686, 7.573, 23.187], [0.935, 8.868, 23.563], [6.186, 7.576, 23.188], [8.613, 7.658, 18.562], [7.93, 8.867, 23.564], [6.013, 9.94, 17.956], [5.968, 4.022, 12.358], [5.994, 7.127, 18.038], [4.434, 9.974, 19.988], [7.163, 7.22, 15.622], [7.188, 7.943, 13.585], [1.281, 7.67, 16.863], [8.999, 4.689, 15.801], [0.209, 9.051, 17.362], [6.268, 4.409, 14.451], [2.452, 3.551, 16.0], [3.224, 6.816, 14.269], [4.188, 0.453, 13.733], [5.882, 4.558, 17.775], [10.187, 5.67, 14.826], [1.178, 0.759, 17.358], [2.0, 1.074, 15.146], [2.796, 4.629, 17.881], [2.855, 9.958, 17.982], [3.236, 2.898, 13.875], [8.403, 0.909, 14.42], [3.038, 2.081, 17.591]]}, "notes_on_the_results": {"known_limit": "Where our DFT code holds a lanthanide's 4f shell in the core, it uses pslibrary's PAW files with an added f projector. That projector was set by agreement with VASP, so a repeat in VASP isn't wholly independent. "}, "run_times": ["melt and quench of 2 cells with the learned potential PET-MAD, 64 runs (165 atoms): 2,456 to 5,057 s each on 4 vCPUs (AMD EPYC, Intel Xeon).", "r²SCAN relaxation in our DFT code, 128 runs (165 atoms): 150 to 1,393 s each on 16 vCPUs (AMD EPYC, Intel Xeon).", "HSE06 single point in our DFT code, 3 runs (165 atoms): 461 to 1,679 s each on 16 vCPUs (AMD EPYC, Intel Xeon)."]}